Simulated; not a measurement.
{"formula": "Pu2BrCl5", "space_group": "Pm", "property": "effective masses", "method": {"name": "r²SCAN+rVV10 without spin–orbit coupling or phonons, as the bare bands' conductivity masses, averaged over each edge's carriers at 300 K", "program": "The DFT code and BoltzTraP2 26.3.1"}, "notes": ["A carrier's mass is the harmonic mean over directions.", "The distance to the next band is the least at one k-point, among the states within 0.1 eV of the edge.", "The masses are averaged over magnetic domains.", "The moments are held in their order, which a real crystal may have lost at 300 K. Another order, even of nearly the same energy, can halve or double a heavy mass.", "Values are capped at 50 mₑ. A heavier mass is only rough, and the interpolation's noise can make it far too light.", "In reality an actinide's 5f bands are much changed by spin–orbit coupling and by correlation, which are left out, so the figures for any edge that is made of them are only a rough guide.", "The remaining notes are on the crystal's structure and ground state.", "A partly filled 5f shell has several states in r²SCAN, and a calculation can end in one that is up to 0.1 eV per atom above the lowest, with another gap and another ranking of the magnetic orders.", "r²SCAN puts the filled 5f levels of plutonium too high and the empty ones too low, so the real gap may be much wider than r²SCAN's, as it was by 1.5 to 2 eV in our tests of three dioxides.", "With spin–orbit coupling a gap in r²SCAN+rVV10 is usually too narrow, so it needn't be nearer the real one than the gap without.", "r²SCAN+rVV10 can choose the wrong magnetic order, or give one to a crystal that really has none."], "caution": "Some of these results are doubtful; see the notes after them.", "values": {"electron_mass_mₑ": "over 50", "electron_masses_by_direction_mₑ": {"at 18° from the normal to the ab plane": "over 50", "at 18° from a": "over 50", "along b": "over 50"}, "electron_density_of_states_mass_mₑ": 21, "effective_density_of_conduction_states_at_300_K_per_cm3": 2.5e+21, "distance_to_the_next_conduction_band_of_its_spin_eV": 0.01, "hole_mass_mₑ": "over 50", "hole_masses_by_direction_mₑ": {"along b": "over 50", "at 2° from c": "over 50", "at 2° from the normal to the bc plane": "over 50"}, "hole_density_of_states_mass_mₑ": 23, "effective_density_of_valence_states_at_300_K_per_cm3": 2.7e+21, "distance_to_the_next_valence_band_of_its_spin_eV": 0.0}, "structure": {"cell": {"a": 7.256, "b": 4.292, "c": 7.446, "beta": 118.36}, "sites": [["Pu", "1a", 0, 0, 0], ["Pu", "1b", 0.3357, 0.5, 0.6668], ["Br", "1a", 0.3945, 0, 0.4139], ["Cl", "1a", 0.0544, 0, 0.6372], ["Cl", "1a", 0.5775, 0, 0.9413], ["Cl", "1b", 0.2767, 0.5, 0.0223], ["Cl", "1b", 0.7632, 0.5, 0.7372], ["Cl", "1b", 0.9742, 0.5, 0.2543]], "relaxed_in": "r²SCAN+rVV10", "starting_structure": "a calculated one from the Open Quantum Materials Database"}, "ground_state": {"method": "r²SCAN+rVV10", "program": "dft", "energy_above_hull_meV_per_atom": 4, "magnetic_order": "antiferromagnetic"}, "notes_on_the_results": {"notes": ["Electrons: 84 mₑ at 18° from the normal to the ab plane, 94 at 18° from a and 110 along b, with a harmonic mean of 96. Their density-of-states mass, with all bands and valleys, is 21.3 mₑ. At the edge's own wavevector, the next band of its spin lies 0.07 eV higher. Among the states within 0.1 eV of the edge, that vertical distance falls to about 0.01 eV.", "Holes: 70 mₑ along b, 170 at 2° from c and 380 at 2° from the normal to the bc plane, with a harmonic mean of 130. Their density-of-states mass, with all bands and valleys, is 22.8 mₑ. At the edge's own wavevector, the next band of its spin lies 0.07 eV lower. Among the states within 0.1 eV of the edge, that vertical distance falls to zero.", "The gap of these bands, 0.83 eV, is well under HSE06's, 3.30, so their edges may be other states than the real ones, or have other shapes.", "The magnetic cell is twice as large as the crystal's primitive cell. That folds the bands, so the next band can be the same one, brought from another wavevector.", "The remaining notes are on the crystal's structure and ground state.", "The ground state's moments on plutonium are the spins alone, without the orbital moments that spin–orbit coupling brings. The real moments on plutonium, and their order, may be quite different, or they may vanish."], "on_the_method": {"known_error": "We have no test on magnets or on bands as narrow as its electrons' and holes', whose masses depend strongly on the functional, and whose real carriers often hop as small polarons."}}, "run_times": {"this_property": ["r²SCAN+rVV10 single point with band energies, 4 runs (16 atoms, 48 k-points, spin-polarised): from 5.4 min (bands at 40 k-points) to 11 min (bands at 320 k-points) on 16 vCPUs (Intel Xeon), summing to 33 min.", "BoltzTraP2, band interpolation and Boltzmann transport (16 atoms, 16 bands, 76 irreducible k-points): 10 s on 4 vCPUs (Intel Xeon).", "Together these used 8.9 vCPU-hours."]}}